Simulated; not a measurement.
{"formula": "NiRhIn2", "space_group": "P4/mmm", "property": "Bader charges", "method": {"name": "r²SCAN, with Bader's analysis of the density", "program": "our DFT code", "known_error": "In our tests on over 100 crystals, our DFT code's and VASP's mean charges of an element differed by 0.01 e in the median, and by about 0.3 e at most, in perchlorates, where our DFT code's match a calculation with all the electrons."}, "notes": ["A Bader charge is not an oxidation state: in a salt it's usually smaller, and in an alloy it also counts how the atoms share the space.", "Our own script averages the atoms' charges, and gives any maximum of the density on a bond between two like atoms of a non-metal or metalloid to those atoms.", "Electrons between the atoms, as in an electride, count as an atom's unless the density has a maximum there."], "values": {"mean_charges_e": {"Ni": -0.35, "Rh": -0.7, "In": 0.53}, "mean_basin_volumes_Å3": {"Ni": 13.9, "Rh": 18.0, "In": 15.7}}, "structure": {"cell": {"a": 3.159, "c": 6.342}, "sites": [["Ni", "1a", 0, 0, 0], ["Rh", "1b", 0, 0, 0.5], ["In", "2h", 0.5, 0.5, 0.2413]], "relaxed_in": "r²SCAN", "starting_structure": "a calculated one from the Alexandria database"}, "ground_state": {"method": "r²SCAN", "program": "our DFT code", "energy_above_hull_meV_per_atom": 71, "magnetic_order": "none"}, "run_times": {"this_property": ["Our DFT code, r²SCAN single point with Bader charges (4 atoms, 3,150 k-points): 13 s on 4 vCPUs (AMD EPYC)."]}}